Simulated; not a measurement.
{"material": "amorphous P₀.₉Tb₀.₁O₂.₄ on GaN", "family": "amorphous insulators on GaN and silicon carbide", "design": {"channel": "GaN", "host": "P", "guest": "Tb", "share": 0.1, "nitrogen": 0}, "what": "one periodic stack of amorphous P₀.₉Tb₀.₁O₂.₄ and GaN(0001), with two interfaces", "formula": "Ga120Tb3H18N120O86P29", "method": "Quenched from the melt with the learned potential PET-MAD, and partly relaxed in r²SCAN (our DFT code) with the channel's inner planes held. The barriers use this stack's line-up, HSE06 edges for the channel, and dielectric-dependent PBE0 edges for the vibrating glass. The channel is two mirrored halves, whose backs are capped with hydrogen and face each other across a gap.", "check_against_measurements": {"summary": "Barriers for holes were compared with 18 photoemission values from three groups, mostly of simple oxides on GaN. A change of insulator within one group's values was 0.63 eV off, against 1.03 eV for predicting no change, but among the metal oxides alone it was hardly better than predicting no change. Barriers for electrons failed the same check (1.6 eV off, no better than no change), and oxynitrides, the interface's own dipole and the other properties are unchecked.", "properties": {"barrier for holes": {"bar": "missed, with an error in a change of 0.63 eV, where 0.5 was allowed and predicting no change gives 1.03", "least_change_taken_as_resolved": "0.65 eV"}}, "failed": {"barrier for electrons": "an error in a change of 1.63 eV, against a bar of 0.50 and 1.60 for predicting no change"}}, "known_limit": "Against 12 measured cases on GaN and SiC, ten of this method's conduction edges were within about 0.8 eV, as often high as low. MgO's was about 3 eV too low, and that of an oxide of Al and Ti 1.5 eV too high. So a change in the barrier for electrons between insulators was no better than predicting none. Where our DFT code holds a lanthanide's 4f shell in the core, it uses pslibrary's PAW files with an added f projector. That projector was set by agreement with VASP, so a repeat in VASP isn't wholly independent.", "caveats": ["The learned potential treated Tb as Y. DFT has Tb with its 4f shell in the core, so the edges leave out any 4f levels.", "By our own rule, a cell is partly crystallised if its cations' strongest Bragg peak is over half a perfect crystal's. Glassy ones have 0.15 to 0.4 of it, and some lie between.", "The hybrid's gaps of these glasses can miss those of real films by about 2 eV either way. Silica's is 9.9 eV against a measured 8.9 (Afanas'ev and Stesmans, 2000), and MgO's barriers on GaN are 2.3 eV for holes and 0.1 for electrons, against a measured 1.2 and 2.8 (Supardan and colleagues, 2019)."], "quench_ps": 13.8, "partly_crystallised": false, "strongest_bragg_peak_of_the_cations": 0.222, "barriers_ev": {"electrons": 4.904, "holes": 1.113}, "r2scan_gap_at_one_k_point_ev": 0.645, "largest_force_left_ev_angstrom": 0.114, "structure_from_learned_potential": {"lattice_angstrom": [[9.567, 5.524, 0.0], [-9.567, 5.524, 0.0], [0.0, 0.0, 48.275]], "sites_fractional": [["Ga", 0.0032, 0.5012, 0.5797], ["Ga", 0.173, 0.8392, 0.581], ["Ga", 0.004, 0.0034, 0.5798], ["Ga", 0.1677, 0.3327, 0.5797], ["Ga", 0.342, 0.6707, 0.5815], ["Ga", 0.335, 0.1669, 0.5796], ["Ga", 0.5068, 0.5022, 0.5811], ["Ga", 0.669, 0.8334, 0.5797], ["Ga", 0.5066, 0.0045, 0.5836], ["Ga", 0.6724, 0.3352, 0.5816], ["Ga", 0.836, 0.6659, 0.5791], ["Ga", 0.8374, 0.1701, 0.5812], ["N", 0.1722, 0.6695, 0.5695], ["N", 0.3373, 0.0011, 0.567], ["N", 0.1689, 0.1682, 0.5657], ["N", 0.3375, 0.5013, 0.5693], ["N", 0.5027, 0.8359, 0.5673], ["N", 0.5053, 0.3345, 0.5689], ["N", 0.6694, 0.6663, 0.566], ["N", 0.8358, 0.0029, 0.5685], ["N", 0.6689, 0.1671, 0.5685], ["N", 0.8368, 0.5007, 0.567], ["N", 0.0037, 0.8347, 0.5685], ["N", 0.0036, 0.3352, 0.567], ["Ga", 0.1678, 0.6673, 0.5278], ["Ga", 0.3343, 0.0001, 0.5272], ["Ga", 0.167, 0.1669, 0.5264], ["Ga", 0.3342, 0.5004, 0.5277], ["Ga", 0.5002, 0.8342, 0.5273], ["Ga", 0.5011, 0.3336, 0.5277], ["Ga", 0.6667, 0.6664, 0.5266], ["Ga", 0.8335, 0.0007, 0.5275], ["Ga", 0.666, 0.1659, 0.5279], ["Ga", 0.8332, 0.4996, 0.5269], ["Ga", 0.0008, 0.8337, 0.5274], ["Ga", 0.0002, 0.3331, 0.527], ["N", 0.0, 0.5, 0.5141], ["N", 0.1667, 0.8333, 0.5141], ["N", 0.0, 0.0, 0.5141], ["N", 0.1667, 0.3333, 0.5141], ["N", 0.3333, 0.6667, 0.5141], ["N", 0.3333, 0.1667, 0.5141], ["N", 0.5, 0.5, 0.5141], ["N", 0.6667, 0.8333, 0.5141], ["N", 0.5, 0.0, 0.5141], ["N", 0.6667, 0.3333, 0.5141], ["N", 0.8333, 0.6667, 0.5141], ["N", 0.8333, 0.1667, 0.5141], ["Ga", 0.0, 0.5, 0.4736], ["Ga", 0.1667, 0.8333, 0.4736], ["Ga", 0.0, 0.0, 0.4736], ["Ga", 0.1667, 0.3333, 0.4736], ["Ga", 0.3333, 0.6667, 0.4736], ["Ga", 0.3333, 0.1667, 0.4736], ["Ga", 0.5, 0.5, 0.4736], ["Ga", 0.6667, 0.8333, 0.4736], ["Ga", 0.5, 0.0, 0.4736], ["Ga", 0.6667, 0.3333, 0.4736], ["Ga", 0.8333, 0.6667, 0.4736], ["Ga", 0.8333, 0.1667, 0.4736], ["N", 0.1667, 0.6667, 0.4603], ["N", 0.3333, 1.0, 0.4603], ["N", 0.1667, 0.1667, 0.4603], ["N", 0.3333, 0.5, 0.4603], ["N", 0.5, 0.8333, 0.4603], ["N", 0.5, 0.3333, 0.4603], ["N", 0.6667, 0.6667, 0.4603], ["N", 0.8333, 1.0, 0.4603], ["N", 0.6667, 0.1667, 0.4603], ["N", 0.8333, 0.5, 0.4603], ["N", 0.0, 0.8333, 0.4603], ["N", 1.0, 0.3333, 0.4603], ["Ga", 0.1667, 0.6667, 0.4198], ["Ga", 0.3333, 1.0, 0.4198], ["Ga", 0.1667, 0.1667, 0.4198], ["Ga", 0.3333, 0.5, 0.4198], ["Ga", 0.5, 0.8333, 0.4198], ["Ga", 0.5, 0.3333, 0.4198], ["Ga", 0.6667, 0.6667, 0.4198], ["Ga", 0.8333, 1.0, 0.4198], ["Ga", 0.6667, 0.1667, 0.4198], ["Ga", 0.8333, 0.5, 0.4198], ["Ga", 0.0, 0.8333, 0.4198], ["Ga", 1.0, 0.3333, 0.4198], ["N", 0.0, 0.5, 0.4065], ["N", 0.1667, 0.8333, 0.4065], ["N", 0.0, 0.0, 0.4065], ["N", 0.1667, 0.3333, 0.4065], ["N", 0.3333, 0.6667, 0.4065], ["N", 0.3333, 0.1667, 0.4065], ["N", 0.5, 0.5, 0.4065], ["N", 0.6667, 0.8333, 0.4065], ["N", 0.5, 0.0, 0.4065], ["N", 0.6667, 0.3333, 0.4065], ["N", 0.8333, 0.6667, 0.4065], ["N", 0.8333, 0.1667, 0.4065], ["Ga", 0.0, 0.5, 0.366], ["Ga", 0.1667, 0.8333, 0.366], ["Ga", 0.0, 0.0, 0.366], ["Ga", 0.1667, 0.3333, 0.366], ["Ga", 0.3333, 0.6667, 0.366], ["Ga", 0.3333, 0.1667, 0.366], ["Ga", 0.5, 0.5, 0.366], ["Ga", 0.6667, 0.8333, 0.366], ["Ga", 0.5, 0.0, 0.366], ["Ga", 0.6667, 0.3333, 0.366], ["Ga", 0.8333, 0.6667, 0.366], ["Ga", 0.8333, 0.1667, 0.366], ["N", 0.1667, 0.6667, 0.3527], ["N", 0.3333, 1.0, 0.3527], ["N", 0.1667, 0.1667, 0.3527], ["N", 0.3333, 0.5, 0.3527], ["N", 0.5, 0.8333, 0.3527], ["N", 0.5, 0.3333, 0.3527], ["N", 0.6667, 0.6667, 0.3527], ["N", 0.8333, 1.0, 0.3527], ["N", 0.6667, 0.1667, 0.3527], ["N", 0.8333, 0.5, 0.3527], ["N", 0.0, 0.8333, 0.3527], ["N", 1.0, 0.3333, 0.3527], ["H", 0.3333, 1.0, 0.3316], ["H", 0.1667, 0.1667, 0.3316], ["H", 0.3333, 0.5, 0.3316], ["H", 0.5, 0.8333, 0.3316], ["H", 0.6667, 0.6667, 0.3316], ["H", 0.6667, 0.1667, 0.3316], ["H", 0.8333, 0.5, 0.3316], ["H", 0.0, 0.8333, 0.3316], ["H", 1.0, 0.3333, 0.3316], ["Ga", 0.9869, 0.4909, 0.9999], ["Ga", 0.1631, 0.8309, 0.9992], ["Ga", 0.9988, 0.9985, 0.0006], ["Ga", 0.1638, 0.3287, 0.0009], ["Ga", 0.3318, 0.6628, 0.0003], ["Ga", 0.3307, 0.1638, 0.0021], ["Ga", 0.5, 0.492, 0.9997], ["Ga", 0.6634, 0.8283, 0.0011], ["Ga", 0.4995, 0.9936, 0.9979], ["Ga", 0.66, 0.3277, 0.0003], ["Ga", 0.8357, 0.6666, 0.9993], ["Ga", 0.8313, 0.163, 0.0013], ["N", 0.1602, 0.6595, 0.0113], ["N", 0.3336, 0.9947, 0.012], ["N", 0.1633, 0.1633, 0.0144], ["N", 0.3323, 0.4957, 0.0121], ["N", 0.4967, 0.8293, 0.0142], ["N", 0.4968, 0.329, 0.0156], ["N", 0.6662, 0.6622, 0.0123], ["N", 0.8299, 0.9945, 0.0137], ["N", 0.6638, 0.1607, 0.0124], ["N", 0.8254, 0.497, 0.0139], ["N", 0.9996, 0.8338, 0.0136], ["N", 0.9976, 0.3319, 0.0139], ["Ga", 0.1656, 0.6656, 0.053], ["Ga", 0.334, 0.9991, 0.0531], ["Ga", 0.1663, 0.1662, 0.0543], ["Ga", 0.3338, 0.4993, 0.0533], ["Ga", 0.4999, 0.8335, 0.054], ["Ga", 0.5001, 0.3333, 0.0546], ["Ga", 0.6669, 0.6657, 0.0533], ["Ga", 0.8331, 0.9991, 0.054], ["Ga", 0.6658, 0.1656, 0.0533], ["Ga", 0.8319, 0.4997, 0.0538], ["Ga", 0.9999, 0.8336, 0.0538], ["Ga", 0.9998, 0.3336, 0.054], ["N", 0.0, 0.5, 0.0671], ["N", 0.1667, 0.8333, 0.0671], ["N", 0.0, 0.0, 0.0671], ["N", 0.1667, 0.3333, 0.0671], ["N", 0.3333, 0.6667, 0.0671], ["N", 0.3333, 0.1667, 0.0671], ["N", 0.5, 0.5, 0.0671], ["N", 0.6667, 0.8333, 0.0671], ["N", 0.5, 0.0, 0.0671], ["N", 0.6667, 0.3333, 0.0671], ["N", 0.8333, 0.6667, 0.0671], ["N", 0.8333, 0.1667, 0.0671], ["Ga", 0.0, 0.5, 0.1076], ["Ga", 0.1667, 0.8333, 0.1076], ["Ga", 0.0, 0.0, 0.1076], ["Ga", 0.1667, 0.3333, 0.1076], ["Ga", 0.3333, 0.6667, 0.1076], ["Ga", 0.3333, 0.1667, 0.1076], ["Ga", 0.5, 0.5, 0.1076], ["Ga", 0.6667, 0.8333, 0.1076], ["Ga", 0.5, 0.0, 0.1076], ["Ga", 0.6667, 0.3333, 0.1076], ["Ga", 0.8333, 0.6667, 0.1076], ["Ga", 0.8333, 0.1667, 0.1076], ["N", 0.1667, 0.6667, 0.1209], ["N", 0.3333, 1.0, 0.1209], ["N", 0.1667, 0.1667, 0.1209], ["N", 0.3333, 0.5, 0.1209], ["N", 0.5, 0.8333, 0.1209], ["N", 0.5, 0.3333, 0.1209], ["N", 0.6667, 0.6667, 0.1209], ["N", 0.8333, 1.0, 0.1209], ["N", 0.6667, 0.1667, 0.1209], ["N", 0.8333, 0.5, 0.1209], ["N", 0.0, 0.8333, 0.1209], ["N", 1.0, 0.3333, 0.1209], ["Ga", 0.1667, 0.6667, 0.1614], ["Ga", 0.3333, 1.0, 0.1614], ["Ga", 0.1667, 0.1667, 0.1614], ["Ga", 0.3333, 0.5, 0.1614], ["Ga", 0.5, 0.8333, 0.1614], ["Ga", 0.5, 0.3333, 0.1614], ["Ga", 0.6667, 0.6667, 0.1614], ["Ga", 0.8333, 1.0, 0.1614], ["Ga", 0.6667, 0.1667, 0.1614], ["Ga", 0.8333, 0.5, 0.1614], ["Ga", 0.0, 0.8333, 0.1614], ["Ga", 1.0, 0.3333, 0.1614], ["N", 0.0, 0.5, 0.1747], ["N", 0.1667, 0.8333, 0.1747], ["N", 0.0, 0.0, 0.1747], ["N", 0.1667, 0.3333, 0.1747], ["N", 0.3333, 0.6667, 0.1747], ["N", 0.3333, 0.1667, 0.1747], ["N", 0.5, 0.5, 0.1747], ["N", 0.6667, 0.8333, 0.1747], ["N", 0.5, 0.0, 0.1747], ["N", 0.6667, 0.3333, 0.1747], ["N", 0.8333, 0.6667, 0.1747], ["N", 0.8333, 0.1667, 0.1747], ["Ga", 0.0, 0.5, 0.2152], ["Ga", 0.1667, 0.8333, 0.2152], ["Ga", 0.0, 0.0, 0.2152], ["Ga", 0.1667, 0.3333, 0.2152], ["Ga", 0.3333, 0.6667, 0.2152], ["Ga", 0.3333, 0.1667, 0.2152], ["Ga", 0.5, 0.5, 0.2152], ["Ga", 0.6667, 0.8333, 0.2152], ["Ga", 0.5, 0.0, 0.2152], ["Ga", 0.6667, 0.3333, 0.2152], ["Ga", 0.8333, 0.6667, 0.2152], ["Ga", 0.8333, 0.1667, 0.2152], ["N", 0.1667, 0.6667, 0.2285], ["N", 0.3333, 1.0, 0.2285], ["N", 0.1667, 0.1667, 0.2285], ["N", 0.3333, 0.5, 0.2285], ["N", 0.5, 0.8333, 0.2285], ["N", 0.5, 0.3333, 0.2285], ["N", 0.6667, 0.6667, 0.2285], ["N", 0.8333, 1.0, 0.2285], ["N", 0.6667, 0.1667, 0.2285], ["N", 0.8333, 0.5, 0.2285], ["N", 0.0, 0.8333, 0.2285], ["N", 1.0, 0.3333, 0.2285], ["H", 0.3333, 1.0, 0.2496], ["H", 0.1667, 0.1667, 0.2496], ["H", 0.3333, 0.5, 0.2496], ["H", 0.5, 0.8333, 0.2496], ["H", 0.6667, 0.6667, 0.2496], ["H", 0.6667, 0.1667, 0.2496], ["H", 0.8333, 0.5, 0.2496], ["H", 0.0, 0.8333, 0.2496], ["H", 1.0, 0.3333, 0.2496], ["O", 0.0767, 0.4113, 0.8342], ["O", 0.8926, 0.432, 0.9655], ["O", 0.9473, 0.4508, 0.7071], ["Tb", 0.4795, 0.4008, 0.7726], ["P", 0.0418, 0.4375, 0.865], ["P", 0.8968, 0.4728, 0.9349], ["O", 0.288, 0.6469, 0.8306], ["O", 0.0801, 0.7796, 0.7632], ["P", 0.1628, 0.1765, 0.6271], ["O", 0.9802, 0.4776, 0.6179], ["O", 0.5228, 0.6227, 0.786], ["O", 0.7558, 0.1476, 0.9022], ["P", 0.6908, 0.6609, 0.6275], ["P", 0.9041, 0.2382, 0.9058], ["O", 0.2713, 0.7978, 0.8692], ["O", 0.685, 0.4343, 0.8574], ["O", 0.4637, 0.365, 0.7265], ["P", 0.2998, 0.6862, 0.8634], ["O", 0.0593, 0.5992, 0.8074], ["O", 0.5128, 0.4529, 0.9628], ["O", 0.503, 0.9449, 0.9598], ["O", 0.8775, 0.6921, 0.962], ["O", 0.4473, 0.0698, 0.6169], ["O", 0.679, 0.8143, 0.7532], ["P", 0.3886, 0.2468, 0.8366], ["O", 0.3863, 0.8762, 0.6508], ["O", 0.1233, 0.3011, 0.963], ["P", 0.4831, 0.8279, 0.6358], ["P", 0.2008, 0.9146, 0.7713], ["P", 0.8499, 0.3456, 0.6285], ["O", 0.8171, 0.6504, 0.6181], ["O", 0.1722, 0.1723, 0.6594], ["O", 0.9382, 0.2288, 0.6936], ["O", 0.4721, 0.2938, 0.922], ["O", 0.9881, 0.1736, 0.9209], ["O", 0.0047, 0.8402, 0.9194], ["P", 0.4769, 0.3028, 0.9528], ["P", 0.6802, 0.3551, 0.8311], ["P", 0.1351, 0.3543, 0.7701], ["O", 0.8175, 0.2386, 0.7356], ["O", 0.6741, 0.7936, 0.703], ["O", 0.0416, 0.8426, 0.8261], ["P", 0.1503, 0.5423, 0.8144], ["O", 0.1434, 0.8357, 0.9617], ["P", 0.1911, 0.0595, 0.6776], ["O", 0.834, 0.0289, 0.726], ["O", 0.2597, 0.3553, 0.7585], ["O", 0.6513, 0.7032, 0.8923], ["O", 0.2717, 0.9096, 0.8005], ["O", 0.6855, 0.4472, 0.806], ["O", 0.3001, 0.1923, 0.6162], ["O", 0.5078, 0.3076, 0.6769], ["O", 0.8493, 0.2128, 0.6191], ["O", 0.7003, 0.7942, 0.6157], ["O", 0.548, 0.7948, 0.6613], ["O", 0.3659, 0.6813, 0.9621], ["O", 0.8568, 0.3526, 0.6612], ["P", 0.5014, 0.8094, 0.9518], ["O", 0.6972, 0.5924, 0.7599], ["O", 0.9009, 0.8426, 0.7291], ["O", 0.448, 0.711, 0.8712], ["O", 0.2764, 0.149, 0.7023], ["O", 0.9599, 0.3844, 0.9207], ["O", 0.5051, 0.794, 0.9193], ["O", 0.2047, 0.4974, 0.7894], ["P", 0.6709, 0.6993, 0.776], ["O", 0.4168, 0.5306, 0.9083], ["Tb", 0.8852, 0.6325, 0.7901], ["P", 0.4815, 0.0984, 0.7486], ["O", 0.1569, 0.0188, 0.7862], ["O", 0.8577, 0.156, 0.9634], ["O", 0.1207, 0.4555, 0.6703], ["O", 0.4928, 0.156, 0.7177], ["O", 0.3066, 0.9832, 0.7481], ["P", 0.9318, 0.3991, 0.7386], ["O", 0.3062, 0.0404, 0.6601], ["O", 0.8187, 0.9584, 0.6635], ["O", 0.1985, 0.535, 0.8764], ["O", 0.9566, 0.5017, 0.8685], ["O", 0.3334, 0.1932, 0.9648], ["P", 0.0109, 0.7627, 0.9431], ["O", 0.6722, 0.075, 0.6943], ["O", 0.5152, 0.2234, 0.8306], ["O", 0.1511, 0.3031, 0.6183], ["O", 0.0772, 0.4139, 0.744], ["O", 0.0142, 0.2376, 0.783], ["O", 0.5901, 0.2726, 0.965], ["O", 0.4954, 0.207, 0.7688], ["O", 0.553, 0.5313, 0.6193], ["P", 0.7967, 0.1313, 0.7112], ["O", 0.2582, 0.0811, 0.8371], ["O", 0.6323, 0.8103, 0.9629], ["O", 0.5848, 0.9441, 0.6172], ["O", 0.1985, 0.8674, 0.6199], ["O", 0.3967, 0.3086, 0.8643], ["P", 0.7834, 0.8658, 0.7287], ["O", 0.7679, 0.4511, 0.9213], ["Tb", 0.5894, 0.4607, 0.8932], ["P", 0.3316, 0.9676, 0.6355], ["P", 0.4509, 0.2642, 0.7048], ["O", 0.8859, 0.4734, 0.7568], ["O", 0.5523, 0.0176, 0.7509], ["P", 0.1738, 0.9612, 0.8167], ["O", 0.3862, 0.6937, 0.62], ["O", 0.7158, 0.3425, 0.6196], ["O", 0.6961, 0.6856, 0.6599], ["O", 0.0016, 0.0364, 0.9623], ["O", 0.7928, 0.7736, 0.7955], ["O", 0.0364, 0.0385, 0.6176], ["O", 0.3597, 0.3115, 0.8121], ["P", 0.9817, 0.3794, 0.6818], ["P", 0.5087, 0.6774, 0.8993], ["O", 0.0222, 0.6252, 0.9322], ["P", 0.9942, 0.165, 0.9536], ["P", 0.7006, 0.8252, 0.6714], ["O", 0.9969, 0.2905, 0.878], ["O", 0.7739, 0.2975, 0.8285], ["O", 0.064, 0.9277, 0.6813]]}, "structure_after_r2scan": {"lattice_angstrom": [[9.567, 5.524, 0.0], [-9.567, 5.524, 0.0], [0.0, 0.0, 48.275]], "sites_fractional": [["Ga", 0.0038, 0.5036, 0.5797], ["Ga", 0.1732, 0.8414, 0.5813], ["Ga", 0.0048, 0.0058, 0.5804], ["Ga", 0.168, 0.3351, 0.5797], ["Ga", 0.3422, 0.6731, 0.5818], ["Ga", 0.336, 0.169, 0.58], ["Ga", 0.5068, 0.5039, 0.5816], ["Ga", 0.6692, 0.8357, 0.5797], ["Ga", 0.507, 0.0069, 0.5839], ["Ga", 0.6725, 0.3371, 0.5819], ["Ga", 0.8358, 0.6677, 0.5797], ["Ga", 0.8377, 0.1728, 0.5819], ["N", 0.1729, 0.672, 0.5695], ["N", 0.3374, 0.0031, 0.5671], ["N", 0.1696, 0.1702, 0.5658], ["N", 0.3383, 0.5038, 0.5693], ["N", 0.5031, 0.8378, 0.5673], ["N", 0.5058, 0.3367, 0.569], ["N", 0.6697, 0.668, 0.5661], ["N", 0.8366, 0.0057, 0.5688], ["N", 0.6694, 0.1691, 0.5686], ["N", 0.8369, 0.5031, 0.5671], ["N", 0.0037, 0.8366, 0.5688], ["N", 0.0037, 0.337, 0.5671], ["Ga", 0.1679, 0.6677, 0.5279], ["Ga", 0.3343, 0.0004, 0.5273], ["Ga", 0.1671, 0.1671, 0.5265], ["Ga", 0.3344, 0.5008, 0.5279], ["Ga", 0.5002, 0.8345, 0.5274], ["Ga", 0.5012, 0.3339, 0.5279], ["Ga", 0.6668, 0.6665, 0.5267], ["Ga", 0.8338, 0.0013, 0.5277], ["Ga", 0.6661, 0.1661, 0.528], ["Ga", 0.8331, 0.5, 0.5271], ["Ga", 0.0007, 0.8339, 0.5276], ["Ga", 0.0001, 0.3332, 0.5271], ["N", 0.0, 0.5, 0.5141], ["N", 0.1667, 0.8333, 0.5141], ["N", 0.0, 0.0, 0.5141], ["N", 0.1667, 0.3333, 0.5141], ["N", 0.3333, 0.6667, 0.5141], ["N", 0.3333, 0.1667, 0.5141], ["N", 0.5, 0.5, 0.5141], ["N", 0.6667, 0.8333, 0.5141], ["N", 0.5, 0.0, 0.5141], ["N", 0.6667, 0.3333, 0.5141], ["N", 0.8333, 0.6667, 0.5141], ["N", 0.8333, 0.1667, 0.5141], ["Ga", 0.0, 0.5, 0.4736], ["Ga", 0.1667, 0.8333, 0.4736], ["Ga", 0.0, 0.0, 0.4736], ["Ga", 0.1667, 0.3333, 0.4736], ["Ga", 0.3333, 0.6667, 0.4736], ["Ga", 0.3333, 0.1667, 0.4736], ["Ga", 0.5, 0.5, 0.4736], ["Ga", 0.6667, 0.8333, 0.4736], ["Ga", 0.5, 0.0, 0.4736], ["Ga", 0.6667, 0.3333, 0.4736], ["Ga", 0.8333, 0.6667, 0.4736], ["Ga", 0.8333, 0.1667, 0.4736], ["N", 0.1667, 0.6667, 0.4603], ["N", 0.3333, 1.0, 0.4603], ["N", 0.1667, 0.1667, 0.4603], ["N", 0.3333, 0.5, 0.4603], ["N", 0.5, 0.8333, 0.4603], ["N", 0.5, 0.3333, 0.4603], ["N", 0.6667, 0.6667, 0.4603], ["N", 0.8333, 1.0, 0.4603], ["N", 0.6667, 0.1667, 0.4603], ["N", 0.8333, 0.5, 0.4603], ["N", 0.0, 0.8333, 0.4603], ["N", 1.0, 0.3333, 0.4603], ["Ga", 0.1667, 0.6667, 0.4198], ["Ga", 0.3333, 1.0, 0.4198], ["Ga", 0.1667, 0.1667, 0.4198], ["Ga", 0.3333, 0.5, 0.4198], ["Ga", 0.5, 0.8333, 0.4198], ["Ga", 0.5, 0.3333, 0.4198], ["Ga", 0.6667, 0.6667, 0.4198], ["Ga", 0.8333, 1.0, 0.4198], ["Ga", 0.6667, 0.1667, 0.4198], ["Ga", 0.8333, 0.5, 0.4198], ["Ga", 0.0, 0.8333, 0.4198], ["Ga", 1.0, 0.3333, 0.4198], ["N", 0.0, 0.5, 0.4065], ["N", 0.1667, 0.8333, 0.4065], ["N", 0.0, 0.0, 0.4065], ["N", 0.1667, 0.3333, 0.4065], ["N", 0.3333, 0.6667, 0.4065], ["N", 0.3333, 0.1667, 0.4065], ["N", 0.5, 0.5, 0.4065], ["N", 0.6667, 0.8333, 0.4065], ["N", 0.5, 0.0, 0.4065], ["N", 0.6667, 0.3333, 0.4065], ["N", 0.8333, 0.6667, 0.4065], ["N", 0.8333, 0.1667, 0.4065], ["Ga", 0.0, 0.5, 0.366], ["Ga", 0.1667, 0.8333, 0.366], ["Ga", 0.0, 0.0, 0.366], ["Ga", 0.1667, 0.3333, 0.366], ["Ga", 0.3333, 0.6667, 0.366], ["Ga", 0.3333, 0.1667, 0.366], ["Ga", 0.5, 0.5, 0.366], ["Ga", 0.6667, 0.8333, 0.366], ["Ga", 0.5, 0.0, 0.366], ["Ga", 0.6667, 0.3333, 0.366], ["Ga", 0.8333, 0.6667, 0.366], ["Ga", 0.8333, 0.1667, 0.366], ["N", 0.1667, 0.6667, 0.3527], ["N", 0.3333, 1.0, 0.3527], ["N", 0.1667, 0.1667, 0.3527], ["N", 0.3333, 0.5, 0.3527], ["N", 0.5, 0.8333, 0.3527], ["N", 0.5, 0.3333, 0.3527], ["N", 0.6667, 0.6667, 0.3527], ["N", 0.8333, 1.0, 0.3527], ["N", 0.6667, 0.1667, 0.3527], ["N", 0.8333, 0.5, 0.3527], ["N", 0.0, 0.8333, 0.3527], ["N", 1.0, 0.3333, 0.3527], ["H", 0.3333, 1.0, 0.3316], ["H", 0.1667, 0.1667, 0.3316], ["H", 0.3333, 0.5, 0.3316], ["H", 0.5, 0.8333, 0.3316], ["H", 0.6667, 0.6667, 0.3316], ["H", 0.6667, 0.1667, 0.3316], ["H", 0.8333, 0.5, 0.3316], ["H", 0.0, 0.8333, 0.3316], ["H", 1.0, 0.3333, 0.3316], ["Ga", 0.9871, 0.4924, 0.9999], ["Ga", 0.1631, 0.833, 0.9991], ["Ga", 0.9991, 0.0005, 0.0004], ["Ga", 0.1642, 0.3304, 0.0009], ["Ga", 0.3322, 0.6646, 0.0002], ["Ga", 0.3315, 0.1662, 0.0016], ["Ga", 0.5009, 0.4938, 0.9997], ["Ga", 0.6635, 0.8298, 0.0012], ["Ga", 0.4998, 0.9955, 0.9981], ["Ga", 0.6609, 0.3294, 0.0002], ["Ga", 0.8361, 0.6684, 0.9995], ["Ga", 0.8321, 0.1646, 0.001], ["N", 0.1606, 0.6615, 0.0113], ["N", 0.3338, 0.9969, 0.0119], ["N", 0.1641, 0.1649, 0.0143], ["N", 0.333, 0.4974, 0.0121], ["N", 0.4969, 0.8309, 0.0144], ["N", 0.4974, 0.3305, 0.0157], ["N", 0.6665, 0.6639, 0.0125], ["N", 0.8303, 0.9962, 0.0137], ["N", 0.6648, 0.1624, 0.0124], ["N", 0.8259, 0.4985, 0.014], ["N", 1.0, 0.8361, 0.0138], ["N", 0.9979, 0.3334, 0.0139], ["Ga", 0.1655, 0.6658, 0.0529], ["Ga", 0.334, 0.9995, 0.053], ["Ga", 0.1664, 0.1663, 0.0541], ["Ga", 0.3338, 0.4995, 0.0532], ["Ga", 0.4998, 0.8337, 0.054], ["Ga", 0.5, 0.3334, 0.0546], ["Ga", 0.6669, 0.6659, 0.0532], ["Ga", 0.8331, 0.9993, 0.0539], ["Ga", 0.6659, 0.1658, 0.0533], ["Ga", 0.8317, 0.4999, 0.0538], ["Ga", 0.9999, 0.834, 0.0537], ["Ga", 0.9998, 0.3337, 0.0539], ["N", 0.0, 0.5, 0.0671], ["N", 0.1667, 0.8333, 0.0671], ["N", 0.0, 0.0, 0.0671], ["N", 0.1667, 0.3333, 0.0671], ["N", 0.3333, 0.6667, 0.0671], ["N", 0.3333, 0.1667, 0.0671], ["N", 0.5, 0.5, 0.0671], ["N", 0.6667, 0.8333, 0.0671], ["N", 0.5, 0.0, 0.0671], ["N", 0.6667, 0.3333, 0.0671], ["N", 0.8333, 0.6667, 0.0671], ["N", 0.8333, 0.1667, 0.0671], ["Ga", 0.0, 0.5, 0.1076], ["Ga", 0.1667, 0.8333, 0.1076], ["Ga", 0.0, 0.0, 0.1076], ["Ga", 0.1667, 0.3333, 0.1076], ["Ga", 0.3333, 0.6667, 0.1076], ["Ga", 0.3333, 0.1667, 0.1076], ["Ga", 0.5, 0.5, 0.1076], ["Ga", 0.6667, 0.8333, 0.1076], ["Ga", 0.5, 0.0, 0.1076], ["Ga", 0.6667, 0.3333, 0.1076], ["Ga", 0.8333, 0.6667, 0.1076], ["Ga", 0.8333, 0.1667, 0.1076], ["N", 0.1667, 0.6667, 0.1209], ["N", 0.3333, 1.0, 0.1209], ["N", 0.1667, 0.1667, 0.1209], ["N", 0.3333, 0.5, 0.1209], ["N", 0.5, 0.8333, 0.1209], ["N", 0.5, 0.3333, 0.1209], ["N", 0.6667, 0.6667, 0.1209], ["N", 0.8333, 1.0, 0.1209], ["N", 0.6667, 0.1667, 0.1209], ["N", 0.8333, 0.5, 0.1209], ["N", 0.0, 0.8333, 0.1209], ["N", 1.0, 0.3333, 0.1209], ["Ga", 0.1667, 0.6667, 0.1614], ["Ga", 0.3333, 1.0, 0.1614], ["Ga", 0.1667, 0.1667, 0.1614], ["Ga", 0.3333, 0.5, 0.1614], ["Ga", 0.5, 0.8333, 0.1614], ["Ga", 0.5, 0.3333, 0.1614], ["Ga", 0.6667, 0.6667, 0.1614], ["Ga", 0.8333, 1.0, 0.1614], ["Ga", 0.6667, 0.1667, 0.1614], ["Ga", 0.8333, 0.5, 0.1614], ["Ga", 0.0, 0.8333, 0.1614], ["Ga", 1.0, 0.3333, 0.1614], ["N", 0.0, 0.5, 0.1747], ["N", 0.1667, 0.8333, 0.1747], ["N", 0.0, 0.0, 0.1747], ["N", 0.1667, 0.3333, 0.1747], ["N", 0.3333, 0.6667, 0.1747], ["N", 0.3333, 0.1667, 0.1747], ["N", 0.5, 0.5, 0.1747], ["N", 0.6667, 0.8333, 0.1747], ["N", 0.5, 0.0, 0.1747], ["N", 0.6667, 0.3333, 0.1747], ["N", 0.8333, 0.6667, 0.1747], ["N", 0.8333, 0.1667, 0.1747], ["Ga", 0.0, 0.5, 0.2152], ["Ga", 0.1667, 0.8333, 0.2152], ["Ga", 0.0, 0.0, 0.2152], ["Ga", 0.1667, 0.3333, 0.2152], ["Ga", 0.3333, 0.6667, 0.2152], ["Ga", 0.3333, 0.1667, 0.2152], ["Ga", 0.5, 0.5, 0.2152], ["Ga", 0.6667, 0.8333, 0.2152], ["Ga", 0.5, 0.0, 0.2152], ["Ga", 0.6667, 0.3333, 0.2152], ["Ga", 0.8333, 0.6667, 0.2152], ["Ga", 0.8333, 0.1667, 0.2152], ["N", 0.1667, 0.6667, 0.2285], ["N", 0.3333, 1.0, 0.2285], ["N", 0.1667, 0.1667, 0.2285], ["N", 0.3333, 0.5, 0.2285], ["N", 0.5, 0.8333, 0.2285], ["N", 0.5, 0.3333, 0.2285], ["N", 0.6667, 0.6667, 0.2285], ["N", 0.8333, 1.0, 0.2285], ["N", 0.6667, 0.1667, 0.2285], ["N", 0.8333, 0.5, 0.2285], ["N", 0.0, 0.8333, 0.2285], ["N", 1.0, 0.3333, 0.2285], ["H", 0.3333, 1.0, 0.2496], ["H", 0.1667, 0.1667, 0.2496], ["H", 0.3333, 0.5, 0.2496], ["H", 0.5, 0.8333, 0.2496], ["H", 0.6667, 0.6667, 0.2496], ["H", 0.6667, 0.1667, 0.2496], ["H", 0.8333, 0.5, 0.2496], ["H", 0.0, 0.8333, 0.2496], ["H", 1.0, 0.3333, 0.2496], ["O", 0.0773, 0.4257, 0.8343], ["O", 0.8938, 0.4364, 0.9656], ["O", 0.9574, 0.4676, 0.7065], ["Tb", 0.4828, 0.415, 0.7724], ["P", 0.0433, 0.4507, 0.8652], ["P", 0.8998, 0.4777, 0.935], ["O", 0.2934, 0.657, 0.8302], ["O", 0.0829, 0.793, 0.7626], ["P", 0.1643, 0.1837, 0.6273], ["O", 0.9805, 0.4849, 0.6177], ["O", 0.5255, 0.6382, 0.7856], ["O", 0.7627, 0.1578, 0.9017], ["P", 0.6883, 0.6649, 0.6279], ["P", 0.911, 0.2478, 0.9053], ["O", 0.2769, 0.8148, 0.8672], ["O", 0.6877, 0.4529, 0.8552], ["O", 0.4706, 0.3796, 0.7259], ["P", 0.3033, 0.701, 0.8626], ["O", 0.066, 0.6159, 0.8073], ["O", 0.5188, 0.4583, 0.9629], ["O", 0.5029, 0.9475, 0.9602], ["O", 0.8783, 0.6954, 0.9624], ["O", 0.4467, 0.0757, 0.6168], ["O", 0.683, 0.8318, 0.7533], ["P", 0.3914, 0.2568, 0.8364], ["O", 0.3854, 0.8833, 0.6512], ["O", 0.1246, 0.3046, 0.9631], ["P", 0.481, 0.8337, 0.6361], ["P", 0.2054, 0.926, 0.771], ["P", 0.8508, 0.3535, 0.6286], ["O", 0.8158, 0.6562, 0.6186], ["O", 0.1749, 0.1824, 0.6594], ["O", 0.9394, 0.2412, 0.6932], ["O", 0.4769, 0.3007, 0.9218], ["O", 0.9924, 0.1803, 0.9207], ["O", 0.0015, 0.8428, 0.9196], ["P", 0.4801, 0.3078, 0.9525], ["P", 0.681, 0.3728, 0.8289], ["P", 0.1367, 0.3638, 0.7701], ["O", 0.8193, 0.2556, 0.7348], ["O", 0.6768, 0.8063, 0.7031], ["O", 0.0448, 0.8541, 0.8257], ["P", 0.1539, 0.5553, 0.8142], ["O", 0.1431, 0.842, 0.9618], ["P", 0.1945, 0.0711, 0.678], ["O", 0.834, 0.0441, 0.726], ["O", 0.2617, 0.3659, 0.7586], ["O", 0.6499, 0.7084, 0.8921], ["O", 0.2747, 0.9183, 0.8003], ["O", 0.6774, 0.4623, 0.8041], ["O", 0.3015, 0.1995, 0.6163], ["O", 0.5136, 0.318, 0.6765], ["O", 0.8501, 0.2201, 0.6195], ["O", 0.6948, 0.7963, 0.6158], ["O", 0.5454, 0.8003, 0.6616], ["O", 0.3673, 0.6845, 0.9622], ["O", 0.8592, 0.3647, 0.6611], ["P", 0.5025, 0.8131, 0.9518], ["O", 0.7018, 0.6106, 0.7593], ["O", 0.9048, 0.8602, 0.7291], ["O", 0.4491, 0.7223, 0.8714], ["O", 0.2818, 0.1632, 0.7022], ["O", 0.9661, 0.3917, 0.9212], ["O", 0.5067, 0.8001, 0.9195], ["O", 0.2055, 0.5063, 0.7895], ["P", 0.6738, 0.7147, 0.7758], ["O", 0.413, 0.537, 0.9079], ["Tb", 0.888, 0.6475, 0.7901], ["P", 0.4861, 0.1111, 0.7486], ["O", 0.1641, 0.0316, 0.786], ["O", 0.8597, 0.1593, 0.9633], ["O", 0.1239, 0.4636, 0.6691], ["O", 0.4971, 0.1687, 0.7177], ["O", 0.3134, 0.9919, 0.748], ["P", 0.9372, 0.415, 0.7381], ["O", 0.3065, 0.0482, 0.6601], ["O", 0.8164, 0.9648, 0.6624], ["O", 0.1988, 0.5528, 0.8764], ["O", 0.9509, 0.5055, 0.87], ["O", 0.3351, 0.2003, 0.9645], ["P", 0.0106, 0.7667, 0.9431], ["O", 0.6728, 0.0882, 0.6941], ["O", 0.5198, 0.2367, 0.8299], ["O", 0.1516, 0.3093, 0.6182], ["O", 0.0792, 0.4241, 0.7441], ["O", 0.016, 0.2471, 0.783], ["O", 0.5894, 0.2729, 0.9651], ["O", 0.4962, 0.218, 0.7688], ["O", 0.5514, 0.5339, 0.6197], ["P", 0.7972, 0.146, 0.7109], ["O", 0.2638, 0.09, 0.8369], ["O", 0.6332, 0.8142, 0.9631], ["O", 0.5832, 0.9494, 0.6175], ["O", 0.1985, 0.8744, 0.62], ["O", 0.4002, 0.316, 0.8645], ["P", 0.7869, 0.8824, 0.7287], ["O", 0.7708, 0.4561, 0.9214], ["Tb", 0.5928, 0.4695, 0.8924], ["P", 0.3316, 0.9749, 0.6357], ["P", 0.4569, 0.2773, 0.7045], ["O", 0.8918, 0.4903, 0.7562], ["O", 0.5617, 0.0352, 0.751], ["P", 0.178, 0.9712, 0.8164], ["O", 0.3828, 0.7, 0.6203], ["O", 0.7159, 0.3488, 0.6197], ["O", 0.6939, 0.6917, 0.6602], ["O", 0.0029, 0.0401, 0.9622], ["O", 0.7938, 0.7876, 0.7958], ["O", 0.0384, 0.0445, 0.6179], ["O", 0.3602, 0.3216, 0.8123], ["P", 0.9864, 0.3917, 0.6813], ["P", 0.5071, 0.683, 0.8988], ["O", 0.0249, 0.6309, 0.9327], ["P", 0.9964, 0.1691, 0.9532], ["P", 0.6998, 0.8333, 0.6714], ["O", 0.0056, 0.3042, 0.878], ["O", 0.781, 0.3239, 0.825], ["O", 0.0674, 0.9405, 0.6825]]}, "definitions": "The barrier for holes is the channel's valence edge less the insulator's, and that for electrons is the insulator's conduction edge less the channel's. By our own rule, the glass's valence edge passes over one filled level for every 20 anions, which in oxides usually puts it 0.2 to 0.7 eV under the highest, and with nitrogen can put it further. Its conduction edge passes over up to as many empty levels that are spread over fewer than ten atoms.", "run_times": ["r²SCAN and HSE06 on the channel's crystal in our DFT code (4 atoms): 11 s on 16 vCPUs (Intel Xeon).", "melt, quench and vibrations of the glass with PET-MAD, 6 runs (109 atoms): 828 to 916 s each on 4 vCPUs (Intel Xeon).", "r²SCAN relaxation of the glass in our DFT code, 6 runs (109 atoms): 423 to 2,492 s each on 16 vCPUs (Intel Xeon).", "levels of the glass in our DFT code, once with HSE06 and twice with dielectric-dependent PBE0, 6 runs (109 atoms): 399 to 533 s each on 16 vCPUs (Intel Xeon).", "melt and quench of the insulator on the channel with PET-MAD, 10 runs (286 atoms): 1,171 to 1,795 s each on 16 vCPUs (AMD EPYC).", "r²SCAN relaxation of the stack in our DFT code, 10 runs (376 atoms): 745 to 2,177 s each on 16 vCPUs (Intel Xeon)."]}